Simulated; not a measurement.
{"formula": "EuNi2V2O8", "space_group": "R-3", "property": "effective masses", "method": {"name": "r²SCAN+U without spin–orbit coupling or phonons, as the bare bands' conductivity masses, averaged over each edge's carriers at 300 K", "program": "The DFT code and BoltzTraP2 26.3.1"}, "notes": ["A carrier's mass is the harmonic mean over directions.", "The distance to the next band is the least at one k-point, among the states within 0.1 eV of the edge.", "A density-of-states mass is that of one band with both spins which would hold as many carriers.", "Spin–orbit coupling on its heavy atoms can change the masses markedly.", "The moments are held in their order, which a real crystal may have lost at 300 K. Another order, even of nearly the same energy, can halve or double a heavy mass.", "Values are capped at 50 mₑ. A heavier mass is only rough, and the interpolation's noise can make it far too light.", "These masses can depend strongly on the U, and with the same U two codes differed by a quarter in one of our tests. Real carriers in such a crystal may hop as small polarons, which are left out.", "Coordinates of k are in the reciprocal axes of the conventional cell.", "The remaining notes are on the crystal's structure and ground state.", "r²SCAN can make the volume of a compound of divalent Eu 5% too small.", "r²SCAN puts europium's filled 4f states too high, so the real gap may be much wider than r²SCAN's.", "r²SCAN+U can choose the wrong magnetic order, or give one to a crystal that really has none."], "caution": "Some of these results are doubtful; see the notes after them.", "structure": {"cell": {"a": 4.989, "c": 21.195}, "sites": [["Eu", "3a", 0, 0, 0], ["Ni", "6c", 0, 0, 0.1711], ["V", "6c", 0, 0, 0.4196], ["O", "6c", 0, 0, 0.3414], ["O", "18f", 0.009, 0.3243, 0.1103]], "relaxed_in": "r²SCAN+U (U = 2.4 eV on Ni and 1 eV on V)", "starting_structure": "a calculated one from the Open Quantum Materials Database"}, "values": {"electron_mass_mₑ": 6.2, "electron_masses_by_direction_mₑ": {"in the ab plane": 4.8, "along c": 16}, "electron_density_of_states_mass_mₑ": 11, "effective_density_of_conduction_states_at_300_K_per_cm3": 8.8e+20, "conduction_bottom_at": "near k = (0.6, −0.22, 0.52)", "distance_to_the_next_conduction_band_of_its_spin_eV": 0.22, "distance_to_the_conduction_bottom_of_the_other_spin_eV": 0.07, "hole_mass_mₑ": "over 50", "hole_masses_by_direction_mₑ": {"in the ab plane": "over 50", "along c": "over 50"}, "hole_density_of_states_mass_mₑ": 36, "effective_density_of_valence_states_at_300_K_per_cm3": 5.4e+21, "valence_top_at": "zone-boundary point k = (0.5, 0, 0.5)", "distance_to_the_next_valence_band_of_its_spin_eV": 0.01, "distance_to_the_valence_top_of_the_other_spin_eV": 2.93}, "ground_state": {"method": "r²SCAN+U", "program": "dft", "energy_above_hull_meV_per_atom": 56, "magnetic_order": "ferrimagnetic", "kind_of_order_is_decided_in_this_method": false}, "notes_on_the_results": {"notes": ["The conduction band comes within 0.02 eV of its bottom at the zone-boundary point k = (0.5, 0, 0.5) too.", "The valence band comes within 0.02 eV of its top at the zone-boundary point k = (0.5, 0, 0.5) too.", "Holes, whose edge lies at the zone-boundary point k = (0.5, 0, 0.5): 130 mₑ in the ab plane and 870 along c, with a harmonic mean of 180. Their band comes within 0.02 eV of that edge at the zone-boundary point k = (0.5, 0, 0.5), where the gap counts as direct. Their density-of-states mass, that of one band with both spins which would hold as many carriers as all their valleys do, is 36.0 mₑ. At the edge's own wavevector, the next band of its spin lies 0.05 eV lower. Among the states within 0.1 eV of the edge, that vertical distance falls to about 0.01 eV. The other spin's edge lies about 2.93 eV lower.", "HSE06 puts the conduction bottom near k = (0.62, −0.26, 0.47), so the electrons' masses may differ from these.", "HSE06 puts the valence top near k = (0.62, −0.26, 0.47), so the holes' masses may differ from these.", "The gap of these bands, 0.18 eV, is well under HSE06's, 1.75, so their edges may be other states than the real ones, or have other shapes.", "The real crystal may be a metal, without these band edges.", "r²SCAN+U puts europium's filled 4f states too high, so the holes here may be theirs where a real crystal's aren't.", "The remaining notes are on the crystal's structure and ground state.", "The magnetic order is undecided, since the lowest states are too close to rank with confidence."], "on_the_method": {"known_error": "We have no test on magnets or on bands as narrow as its electrons' and holes', whose masses depend strongly on the functional and the U, and whose real carriers often hop as small polarons."}}, "run_times": {"this_property": ["r²SCAN+U single point with band energies, 5 runs (13 atoms, 256 k-points, spin-polarised): from 42 s (bands at 1 k-point) to 94 s (bands at 320 k-points) on 16 vCPUs, summing to 5.2 min.", "BoltzTraP2, band interpolation and Boltzmann transport (13 atoms, 12 bands, 462 irreducible k-points): 10 s on 4 vCPUs (Intel Xeon).", "Together these used 84 vCPU-minutes."]}}